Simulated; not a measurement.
{"formula": "SrCd2ZnF8", "space_group": "P-1", "property": "band gap", "method": {"name": "HSE06, without phonons or spin–orbit coupling, but for the values that name the coupling", "program": "dft"}, "notes": ["HSE06's band edges were sought on its k-mesh, at points where the ground state's bands lie at or near their edges, and where its own levels pointed to a narrower gap. So a place that symmetry doesn't fix is usually taken from those bands, and is only rough.", "Coordinates of k are in the reciprocal axes of the conventional cell."], "structure": {"cell": {"a": 3.87, "b": 5.448, "c": 7.646, "alpha": 86.55, "beta": 89.79, "gamma": 87.78}, "sites": [["Sr", "1a", 0, 0, 0], ["Cd", "2i", 0.4958, 0.4823, 0.2643], ["Zn", "1b", 0, 0, 0.5], ["F", "2i", 0.0178, 0.3065, 0.7493], ["F", "2i", 0.0235, 0.1969, 0.2844], ["F", "2i", 0.463, 0.7666, 0.4823], ["F", "2i", 0.4945, 0.2647, 0.0199]], "relaxed_in": "r²SCAN", "starting_structure": "a calculated one from the Alexandria database"}, "values": {"band_gap_eV": 5.81, "gap_type": "indirect", "valence_top_at": "near k = (0.36, 0.03, −0.45)", "conduction_bottom_at": "Γ", "least_direct_gap_eV": 5.99, "least_direct_gap_at": "Γ", "band_gap_with_spin_orbit_eV": 5.8}, "ground_state": {"method": "r²SCAN", "program": "dft", "energy_above_hull_meV_per_atom": 65, "band_gap_eV": 4.25, "magnetic_order": "none"}, "notes_on_the_results": {"notes": ["The gap with spin–orbit coupling is HSE06's, less the 0.01 eV that the coupling takes from the gap in r²SCAN on this structure."], "on_the_method": {"known_error": "In our tests on ten ionic halides to which it gave 4 to 6 eV, HSE06 was 1.1 to 2.6 eV narrower than the measured band gap."}}, "run_times": {"this_property": ["HSE06 single point with band energies (12 atoms, 32 k-points, bands at 5 k-points): 13 s on 16 vCPUs (Intel Xeon).", "r²SCAN+SOC single point with band energies (12 atoms, 60 k-points, with a search for the band edges over many further k-points): 17 s on 16 vCPUs (Intel Xeon).", "Together these used 8.0 vCPU-minutes.", "Of these, the runs added for a study of the band edges with spin–orbit coupling (methods run: r²SCAN+SOC) used 4.5 vCPU-minutes.", "A calculation may also rest on runs that weren't added for it."]}}